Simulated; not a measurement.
{"formula": "PtO2", "space_group": "P4_2/mnm", "property": "Bader charges", "method": {"name": "r²SCAN, with Bader's analysis of the density", "program": "our DFT code", "known_error": "In our tests on over 100 crystals, our DFT code's and VASP's mean charges of an element differed by 0.01 e in the median, and by about 0.3 e at most, in perchlorates, where our DFT code's match a calculation with all the electrons."}, "notes": ["A Bader charge is not an oxidation state: in a salt it's usually smaller, and in an alloy it also counts how the atoms share the space.", "Our own script averages the atoms' charges, and gives any maximum of the density on a bond between two like atoms of a non-metal or metalloid to those atoms.", "Electrons between the atoms, as in an electride, count as an atom's unless the density has a maximum there.", "The values leave out spin–orbit coupling.", "The remaining notes are on the crystal's structure and ground state.", "A real form can lie above another if it is made at high pressure or temperature. DFT can also misrank two forms, as r²SCAN puts rutile above anatase, and hcp Co above bcc."], "values": {"mean_charges_e": {"Pt": 1.75, "O": -0.87}, "mean_basin_volumes_Å3": {"Pt": 12.3, "O": 10.2}}, "structure": {"cell": {"a": 4.537, "c": 3.175}, "sites": [["Pt", "2a", 0, 0, 0], ["O", "4f", 0.3091, 0.3091, 0]], "relaxed_in": "r²SCAN", "starting_structure": "a calculated one from the Materials Project"}, "ground_state": {"method": "r²SCAN", "program": "our DFT code", "energy_above_hull_meV_per_atom": 38, "magnetic_order": "none"}, "notes_on_the_results": {"notes": ["The remaining notes are on the crystal's structure and ground state.", "The crystal lies 38 meV per atom above another structure of this formula, a measured one (COD 1530633) in space group Pnnm.", "Spin–orbit coupling takes the ground state's density of states at the Fermi level from 0.27 to 0.20 per eV per atom."]}, "run_times": {"this_property": ["Our DFT code, r²SCAN single point with Bader charges (6 atoms, 1,296 k-points): 8 s on 4 vCPUs (AMD EPYC)."]}}